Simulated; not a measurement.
{"formula": "CaMgGa2Al2", "space_group": "P-3m1", "property": "plasma frequency and Fermi velocity", "method": {"name": "r²SCAN", "program": "The DFT code and BoltzTraP2 26.3.1", "known_error": "In our tests on 28 metals, its plasma frequencies missed the measured ones by 13% in the median and were mostly too high, most of all in the magnets Fe and FeSn, at 1.7 and 2.6 times the measured."}, "notes": ["BoltzTraP2 interpolated the bands from 572 irreducible k-points. The sums over the Fermi surface are at 300 K, without spin–orbit coupling. The plasma frequency is Drude's, unscreened. All electrons are taken to have one mean free path λ, which isn't calculated. Correlations that make electrons heavier are left out."], "structure": {"cell": {"a": 4.498, "c": 6.837}, "sites": [["Ca", "1a", 0, 0, 0], ["Mg", "1b", 0, 0, 0.5], ["Ga", "2d", "1/3", "2/3", 0.2767], ["Al", "2d", "1/3", "2/3", 0.7034]], "relaxed_in": "r²SCAN", "starting_structure": "a calculated one from the Alexandria database"}, "values": {"plasma_frequency_eV": 6.58, "rms_fermi_velocity_1e5_m_per_s": 9.31, "resistivity_times_mean_free_path_1e-16_ohm_m2": 11.1, "lowest_plasma_frequency_eV": 5.34, "highest_plasma_frequency_eV": 7.12, "resistivity_times_mean_free_path_along_best_axis_1e-16_ohm_m2": 9.87, "resistivity_times_mean_free_path_along_worst_axis_1e-16_ohm_m2": 14.8}, "ground_state": {"method": "r²SCAN", "program": "dft", "energy_above_hull_meV_per_atom": 74, "magnetic_order": "none"}, "notes_on_the_results": {"notes": ["The plasma frequency is 7.12 eV in the ab plane and 5.34 along c, with a root mean square of 6.58. On their own k-mesh, these sums have 0.38 states per eV and atom at the Fermi level.", "The resistivity times λ is 9.87 × 10⁻¹⁶ Ω m² in the ab plane and 14.8 along c, with a harmonic mean of 11.1."]}, "run_times": {"this_property": ["r²SCAN single point with band energies, 2 runs (6 atoms, 450 k-points): 10 s (bands at 82 k-points) and 15 s (bands at 238 k-points) on 4 vCPUs (AMD EPYC).", "r²SCAN single point with band energies, 3 runs (6 atoms, 450 k-points): from 8 s (bands at 320 k-points) to 9 s (bands at 572 k-points) on 16 vCPUs (AMD EPYC), summing to 26 s.", "BoltzTraP2, band interpolation and Boltzmann transport, 3 runs (6 atoms, 4 bands): from 8 s (82 irreducible k-points) to 11 s (572 irreducible k-points) on 4 vCPUs (AMD EPYC), summing to 28 s.", "Together these used 10 vCPU-minutes."]}}